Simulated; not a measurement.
{"material": "amorphous Si₅₆H₄₄ at 1.948 g/cm³", "nominal_atomic_percent": {"H": 44.0, "Si": 56.0}, "how_its_cells_were_made": "Learned potentials (NEPs) cooled 6 melts of about 146 atoms (starting temperature 2000 to 2300 K) at 17 to 280 K/ps, at the stated density. Of several coolings of each, the amorphous one of lowest energy was annealed by the learned potential PET-MAD. The amorphous ones were 6 from NEP89. VASP, in r²SCAN+rVV10 without spin, then relaxed each glass's atoms at 0 K. Springs hindered gas molecules from forming while it was hot. The density is an input. So fast a quench leaves far more dangling bonds than a real film has, and the composition may really crystallise or unmix.", "cell": "Number 5 of 6. One cell's values scatter about the glass's.", "atoms_in_the_cell": {"H": 64, "Si": 81}, "structure": {"method": "A learned potential's quench, last relaxed in r²SCAN+rVV10 by our DFT code.", "cubic_cell_side_angstrom": 12.587, "positions_angstrom": {"H": [[3.43, 4.5, 0.8], [4.79, 7.76, 11.95], [1.76, 5.31, 0.38], [5.63, 10.0, 11.67], [8.59, 8.24, 5.53], [3.44, 11.63, 6.83], [2.3, 0.49, 0.73], [3.22, 7.09, 1.1], [1.06, 9.57, 12.25], [1.11, 1.79, 11.59], [2.62, 0.66, 3.49], [5.12, 5.85, 1.12], [9.58, 0.6, 7.26], [2.63, 11.02, 3.27], [5.57, 10.92, 6.03], [7.16, 12.56, 1.96], [5.54, 1.02, 5.82], [5.53, 1.86, 11.08], [4.55, 8.58, 9.49], [1.93, 12.13, 5.43], [7.35, 1.14, 10.57], [7.55, 11.88, 9.07], [4.54, 6.78, 9.57], [0.36, 7.96, 1.27], [4.09, 0.81, 2.39], [6.17, 2.97, 9.35], [11.94, 8.97, 10.25], [6.24, 6.08, 11.42], [8.85, 11.43, 5.92], [12.51, 12.56, 3.88], [9.26, 12.04, 0.62], [2.88, 0.37, 11.27], [7.76, 10.25, 7.07], [7.01, 7.37, 0.13], [3.34, 4.34, 3.08], [8.23, 9.6, 4.25], [0.62, 11.66, 6.75], [4.1, 9.09, 2.46], [2.57, 6.44, 9.62], [7.22, 1.69, 3.77], [0.26, 4.0, 10.22], [6.54, 8.24, 6.6], [11.7, 5.23, 11.63], [4.08, 0.72, 9.26], [6.17, 9.48, 0.87], [9.9, 11.44, 9.04], [7.04, 8.28, 10.65], [8.52, 8.84, 1.24], [7.4, 10.49, 2.22], [2.09, 2.53, 3.09], [11.96, 7.57, 12.25], [9.95, 9.83, 1.07], [4.65, 11.96, 4.04], [5.54, 12.1, 7.73], [0.07, 11.54, 12.5], [2.59, 4.22, 10.05], [0.85, 6.14, 11.19], [1.29, 4.57, 8.24], [10.08, 9.0, 12.01], [8.39, 10.04, 12.08], [11.67, 11.12, 10.65], [11.36, 9.86, 6.84], [9.98, 8.23, 7.21], [11.63, 12.39, 8.3]], "Si": [[1.75, 10.83, 9.32], [0.9, 5.01, 1.55], [10.85, 7.17, 7.79], [1.01, 2.54, 5.69], [0.72, 4.86, 5.12], [10.42, 11.86, 10.37], [1.45, 5.62, 7.2], [3.69, 5.88, 6.55], [9.59, 12.05, 3.45], [8.46, 0.19, 6.37], [11.29, 8.82, 3.69], [0.73, 8.8, 9.7], [5.52, 10.87, 4.55], [6.85, 0.08, 11.47], [6.99, 9.16, 7.69], [12.53, 11.69, 1.39], [8.19, 7.06, 4.72], [6.79, 1.06, 1.02], [7.16, 5.95, 8.49], [7.12, 8.38, 1.21], [7.04, 4.83, 11.6], [10.77, 1.59, 10.47], [6.88, 0.09, 8.01], [3.64, 1.84, 8.38], [10.73, 2.46, 0.03], [3.07, 11.5, 11.1], [8.0, 2.05, 5.0], [8.59, 2.53, 1.04], [9.76, 6.16, 1.17], [8.63, 4.84, 9.92], [12.11, 10.02, 5.56], [8.05, 5.49, 6.42], [1.9, 7.1, 10.75], [3.86, 3.17, 0.32], [5.3, 11.07, 10.7], [12.42, 2.85, 9.36], [9.87, 6.84, 9.92], [7.66, 10.83, 3.64], [3.12, 10.35, 7.51], [11.06, 5.03, 4.54], [10.69, 10.48, 2.16], [4.22, 1.67, 6.14], [10.84, 3.19, 7.7], [5.31, 3.32, 11.2], [1.62, 6.31, 3.47], [7.89, 4.75, 1.15], [2.44, 9.95, 0.13], [4.68, 3.9, 5.67], [2.41, 0.85, 4.94], [10.49, 7.58, 12.02], [3.92, 3.87, 9.47], [3.13, 7.5, 4.9], [9.9, 1.59, 2.68], [10.07, 2.94, 4.45], [11.43, 1.78, 5.9], [1.39, 1.89, 7.96], [11.94, 1.34, 1.71], [3.38, 7.84, 12.4], [1.67, 9.02, 6.1], [4.73, 3.85, 3.38], [0.69, 8.33, 2.68], [1.73, 10.42, 2.26], [5.97, 5.44, 2.27], [5.03, 9.78, 8.74], [6.48, 7.46, 3.25], [4.9, 1.99, 2.0], [0.53, 7.68, 7.67], [6.87, 3.53, 6.34], [11.42, 4.72, 0.42], [4.7, 8.8, 3.8], [10.32, 5.22, 6.7], [1.08, 2.8, 2.06], [8.76, 11.46, 11.92], [10.12, 6.81, 3.41], [7.06, 2.36, 8.34], [4.87, 5.77, 8.54], [2.02, 1.84, 0.18], [9.17, 2.71, 9.2], [7.85, 7.95, 9.45], [11.46, 12.2, 4.9], [0.51, 12.33, 8.07]]}}, "density": {"method": "It's an input.", "g_per_cm3": 1.95}, "pressure": {"method": "The static pressure at that density, in r²SCAN+rVV10 by our DFT code.", "known_error": "It was within 1.5 GPa of VASP's in 19 films. It depends on the quench, and isn't a prediction of a deposited film's stress.", "gpa": 4.7}, "thermal_conductivity": {"method": "Calculated by the harmonic theory of Allen and Feldman, in r²SCAN+rVV10 without spin, by our plane-wave PAW DFT code. That relaxed the cell's atoms again at its volume, to 0.003 eV/Å, and found its force constants by perturbation theory, at 500 eV and the k-point (¼, ¼, ¼). They were interpolated to 4×4×4 wavevectors, with the long-ranged forces of the Born charges. A mode's diffusivity sums its couplings to the others by the heat flux, and we gave that sum's delta function a Gaussian's standard deviation of 1.1 meV, which is four spacings of the lower half of the modes. The modes have Bose–Einstein statistics, and the structure is frozen at every temperature. Anharmonicity, the long free paths of sound waves, any electrons' heat and a film's interfaces are left out.", "known_error": "It failed its check, and can read far too low. For 17 films of silicon nitride, silicon and carbon at room temperature, it gave a median 0.7 of the measured value, and 0.4 to 1.0 for eight in ten. It told them apart no better than one constant does. Hydrogenated silicon came out at a third of the measured value, and a bulk diamond-like carbon at under a tenth. Three carbon films read 0.8 to 1.5 at room temperature, and 0.4 to 0.9 at 100 K.", "at_300_k_w_per_m_k": 0.545, "along_x_y_and_z_at_300_k_w_per_m_k": [0.577, 0.546, 0.513], "by_temperature_w_per_m_k": {"100 K": 0.338, "150 K": 0.422, "200 K": 0.479, "250 K": 0.518, "300 K": 0.545, "400 K": 0.58, "500 K": 0.599, "600 K": 0.61}}, "dielectric_response": {"method": "Perturbation theory in r²SCAN+rVV10 by our DFT code, on a shifted 2×2×2 mesh, with the ions' part from the harmonic modes at Γ. One soft mode can dominate that part in a cell.", "known_error": "These weren't checked against measurements, and defect levels in a quenched cell's gap can inflate them. In 16 cells the electronic constant was a median 7% above that of a method in VASP, and the static one 11%.", "electronic_dielectric_constant": 8.65, "static_dielectric_constant": 10.1, "mean_born_charges_e": {"H": -0.54, "Si": 0.43}}, "run_times": ["r²SCAN+rVV10 relaxation, perturbation theory with a field and Allen–Feldman sums in our DFT code (145 atoms): 2,388 s on 16 vCPUs (AMD EPYC)."]}